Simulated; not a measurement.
{"step": "Zn(C2H5)Cl* → Zn(C2H5)* + Cl*", "face": "Mo(110)", "about": "Part of a network of reactions for the thermal atomic layer deposition of Mo on itself. The slab was cut from the crystal at rev-vdW-DF2's lattice (a = 3.149 Å), and is 6.7 Å thick, with its lowest 50% of atoms held. In rev-vdW-DF2's tests of this slab with Cl, CO and an adatom, a finer k-mesh than the energies' moved an energy of adsorption by up to 0.03 eV (1.5%), a wider cell (where the site was the same) by 0.02 eV (0.8%), and more held layers by 0.02 eV (0.9%), where the percentages are of those energies' mean size. ", "method": "Plane-wave PAW DFT in our DFT code. rev-vdW-DF2 made the structures and vibrations, from starts that learned potentials proposed, and r²SCAN+rVV10, optB88-vdW and RPBE are single points on those structures. optB88-vdW is close kin to rev-vdW-DF2, so their agreement shows little, and RPBE has no dispersion, so it binds large fragments too weakly. A star marks what is adsorbed. Each fragment is alone in its cell on a clean face, where a film that grows is crowded and rough. Energies are electronic, with no zero-point energy unless they say so. The slab is Mo64, with its lowest 32 atoms held, in a cell of 1.12 nm² by 25 Å, with a dipole correction. Its k-mesh is 2×2 shifted for structures and 3×3 for energies, which are extrapolated from a Gaussian smearing of 0.2 eV. Each energy had a search for lower electronic states. rev-vdW-DF2's also tested for a magnet, and the other methods have spin only where it found one. Wavenumbers are with the slab held still, so by the reduced mass the stretch of a bond to one of its atoms is too low, by up to about half where that atom is much the lighter. Reactants and products are each at their lowest found, and apart, from runs that aren't among those timed here. Free molecules and solids were relaxed in rev-vdW-DF2 too, in cells and meshes of their own, and each method has one cutoff for them and the slab. Atoms count as bonded within 1.22 times the sum of their covalent radii plus 0.1 Å, and hollows of different stacking aren't told apart.", "search": "The learned potential PET-MAD began 36 scans and 80 guesses with the bonds half made, and refined the lowest, which it also tried at 24 other places. Another learned potential climbed from 32 copies of the lowest tops. DFT tried 2 of the lowest paths, and a lower one may exist. Moves between sites and conformers are taken to be faster than the step. One calculator jumped between all these structures, which is the likely cause of any warning on its trajectory's energy.", "known_errors": ["Against 15 barriers of small molecules on Ru, Rh, Ir and NiAl, derived from measurements (three are those of functionals that match molecular beams, one of them RPBE), the mean absolute error was 0.41 eV (46% of the mean size) in rev-vdW-DF2, 0.50 (55%) in r²SCAN+rVV10, 0.35 (39%) in optB88-vdW and 0.16 (18%) in RPBE. On average rev-vdW-DF2 put the 7 from the gas 0.56 eV (77%) too low, the 5 splittings on the surface 0.29 eV (31%) too low and the 3 recombinations 0.28 eV (22%) too high. In rev-vdW-DF2, 29 differences between them of over 0.2 eV (0.87 on average) were 58% off, and 86% had the right sign. So rev-vdW-DF2 missed our pass mark (0.2 eV and 25%, with differences under 50% off and 85% right in sign). RPBE met it. Trends between faces are barely tested. No measured case had a halogen, a precursor or a large ligand, or was on Mo or a silicide.", "In all 26 whole reactions that were checked against tabulated enthalpies (of metal halides, carbonyls and RuO₄), all four methods put the way from the gaseous precursor to the film too far uphill, by a mean 1.6 to 1.9 eV a molecule (47% to 57% of the mean size). Their spread doesn't show this error, and how it's shared among the steps is unknown.", "A random 162 steps were searched again on PET-MAD alone, about three times as hard and from another seed. In rev-vdW-DF2 its top was over 0.1 eV lower (about 14% of a typical barrier) in 24, and that much higher in 11. Only 10 of the lower ones were converged saddles that lead to the products, and those were at most 0.5 eV lower.", "As a test of the program alone, VASP made r²SCAN+rVV10 single points on the same structures for 1099 steps of smaller fragments without spin. Its barriers differed from our DFT code's by a mean 0.004 eV (0.6% of their mean size), and by at most 0.03."], "outcome": "On the lowest proposed path DFT found no saddle, and its start relaxed straight to the products. The top is no stationary point: DFT relaxed it with its reacting coordinates held where PET-MAD's path was highest, and with springs on any other bond within the adsorbate that was about to part. Its distances from the slab were held too, as a first relaxation slid away from that point or was otherwise unsound.", "in_rev-vdW-DF2": {"apart": {"Zn(C2H5)*": "Zn to 3 Mo", "Cl*": "Cl to 3 Mo"}, "along_the_path": {"top": {"eV_against_the_top_on_the_structures_mesh": 0.0, "parting_Zn1–Cl9_Å": 2.09, "bonded": "C to 1 Mo"}, "after": {"eV_against_the_top_on_the_structures_mesh": -2.21, "parting_Zn1–Cl9_Å": 3.16, "bonded": "Zn to 3 Mo; Cl to 3 Mo"}}, "at_the_top": {"bonds_to_the_slab_Å": {"C5–Mo(s)": [2.65]}, "own_bonds_Å": {"Zn1–C2": 1.94, "C2–H3": 1.11, "C2–H4": 1.1, "C2–C5": 1.52, "C5–H6": 1.1, "C5–H7": 1.13, "C5–H8": 1.13, "Zn1–Cl9": 2.09}, "bader_charge_e": -0.1, "bader_charges_e": {"Zn1": 0.82, "C2": -0.27, "H3": -0.01, "H4": 0.02, "C5": -0.06, "H6": 0.03, "H7": -0.04, "H8": -0.03, "Cl9": -0.56}, "work_function_eV": {"clean": 4.84, "with_it": 4.86}, "d_band_centre_of_the_bonded_atoms_when_clean_eV": -0.21, "largest_move_of_a_slab_atom_Å": 0.1, "wavenumbers_cm-1": "17i 1i 35 44 63 104 140 202 253 356 399 548 612 880 958 1005 1159 1171 1284 1380 1393 1464 2599 2635 2868 2963 2990", "structure_Å": "Zn1 0.00 0.00 4.25; C2 -1.74 0.14 3.40; H3 -1.67 0.96 2.66; H4 -2.44 0.48 4.17; C5 -2.25 -1.14 2.74; H6 -2.54 -1.92 3.45; H7 -1.46 -1.63 2.10; H8 -3.19 -0.94 2.14; Cl9 1.71 -0.13 5.44; Mo(s) -2.30 -1.34 0.10"}}, "notes": ["Zn(C2H5)Cl* has no energy, as it relaxed to Zn(C2H5)* + Cl*.", "No barrier was sought between the gas and its adsorbed state."], "run_times": ["a search for a fragment's poses with the learned potential PET-MAD (73 atoms): 410 s on 16 vCPUs (AMD EPYC).", "a search for a step's saddles with the learned potential PET-MAD (73 atoms): 2,123 s on 16 vCPUs (AMD EPYC).", "rev-vdW-DF2 search for a saddle and its ends in our DFT code, with the learned potential PET-MAD choosing the steps (73 atoms): 2,935 s on 16 vCPUs (Intel Xeon).", "rev-vdW-DF2 relaxation of a slab in our DFT code (64 atoms): 29 s on 16 vCPUs (AMD EPYC).", "rev-vdW-DF2 single point on a slab in our DFT code, with a search for lower electronic states, 3 runs (64 to 73 atoms): 20 to 431 s each on 16 vCPUs (AMD EPYC).", "r²SCAN+rVV10 single point on a slab in our DFT code, with a search for lower electronic states, 2 runs (64 to 73 atoms): 166 to 490 s each on 16 vCPUs (AMD EPYC, Intel Xeon).", "optB88-vdW single point on a slab in our DFT code, with a search for lower electronic states, 2 runs (64 to 73 atoms): 41 to 173 s each on 16 vCPUs (AMD EPYC, Intel Xeon).", "RPBE single point on a slab in our DFT code, with a search for lower electronic states, 2 runs (64 to 73 atoms): 45 to 155 s each on 16 vCPUs (AMD EPYC, Intel Xeon).", "searches for saddles and their ends with a learned potential, and not DFT (73 atoms): 47 s on one shared H100.", "rev-vdW-DF2 relaxation of a held top in our DFT code, with the learned potential PET-MAD choosing the steps (73 atoms): 117 s on 16 vCPUs (Intel Xeon).", "rev-vdW-DF2 force constants of an adsorbate by finite differences in our DFT code, 2 runs (73 atoms): 1,166 to 1,512 s each on 16 vCPUs (Intel Xeon)."]}